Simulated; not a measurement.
{"formula": "Eu2MnSi2O7", "space_group": "P-42_1m", "property": "lattice thermal conductivity", "of": {"temperature_K": 600}, "method": {"name": "the phonons' Boltzmann equation with three-phonon, four-phonon and isotope scattering but none by spins, and wave-like tunnelling between branches, on forces from r²SCAN+U", "program": "The DFT code, phono3py 4.13 and FourPhonon 1.3, with our own scripts for the force constants", "known_error": "In our tests near 300 K, some in PBEsol, crystals that were too anharmonic for this method or had imaginary modes came out at 0.3 to 4 times the measured value."}, "notes": ["The forces are those of the ferrimagnetic state that was calculated, at 0 K. Heat that the spins carry is left out, and so is their scattering of phonons. That scattering would lower the lattice's part, above all where the spins are disordered. In our test at 300 K, MnF₂, MnO and MnTe, and NiO and Fe₂O₃ with a U, came out at 0.7 to 1.4 times their measured conductivities, but Cr₂O₃ at 3.4 times.", "An element's sites are numbered in the order in which the structure lists them.", "Wavevectors q are in the reciprocal axes of the conventional cell.", "The remaining notes are on the crystal's structure and ground state.", "r²SCAN can make the volume of a compound of divalent Eu 5% too small.", "r²SCAN puts europium's filled 4f states too high, so the real gap may be much wider than r²SCAN's.", "r²SCAN+U can choose the wrong magnetic order, or give one to a crystal that really has none."], "caution": "Some of these results are doubtful; see the notes after them.", "structure": {"cell": {"a": 8.128, "c": 5.141}, "sites": [["Eu", "4e", 0.1656, 0.6656, 0.4934], ["Mn", "2a", 0, 0, 0], ["Si", "4e", 0.3628, 0.8628, 0.0611], ["O", "2c", 0, 0.5, 0.8363], ["O", "4e", 0.3589, 0.8589, 0.7495], ["O", "8f", 0.0784, 0.1958, 0.79]], "relaxed_in": "r²SCAN+U (U = 1.7 eV on Mn)", "starting_structure": "a measured one from the Crystallography Open Database"}, "values": {"conductivity_W_per_m_K": null}, "ground_state": {"method": "r²SCAN+U", "program": "dft", "energy_above_hull_meV_per_atom": 0, "magnetic_order": "ferrimagnetic"}, "notes_on_the_results": {"notes": ["The conductivity isn't settled, since at 600 K the calculated widths of its phonons are on average 12.7% of their frequencies, and we trust this perturbation theory only up to 8%. The fitted force constants give no imaginary phonon.", "The solution itself came to 0.79 W/(m K), as a mean over directions. That and the figures below may be far off, and count as no values. In our tests, crystals that were too anharmonic mostly came out at 0.4 to 0.9 times their measured conductivities, but CuI at 4 times. The force constants were fitted to the forces in 58 randomly displaced supercells, without the long-range forces of Born charges, for which the crystal's gap in r²SCAN+U is too narrow.", "By direction, the solution came to 0.86 W/(m K) in the plane of a and b, and 0.65 along c.", "The heat capacity is 2.63 MJ/(m³ K). In displacements as large as classical thermal motion's, the cubic forces are 22% of the harmonic ones. The strongest bonds set that figure, which says little of a loosely held atom. Over all the modes, most of which carry little heat, the phonons' widths are on average 12.7% of their frequencies. Four-phonon collisions make 23% of the scattering of those that carry the heat.", "Half of the heat is carried by phonons below 36 cm⁻¹, and nine tenths below 251, in a spectrum that reaches 1038 and whose widest gap runs from 645 to 829. Half is carried by free paths of over 6.1 nm, in modes that hold 0.29% of the heat capacity. Half is carried by phonons that are faster than 2.4 km/s, and half by those that live longer than 2.5 ps. These medians follow whichever modes still carry the heat, so more scattering can raise them.", "By frequency, in steps of 50 cm⁻¹ from zero, the shares of the heat are 69, 11, 5, 3, 3, 1, 1, 0, 1 and 2%, with 5% above 500. By branch, counted from the lowest at each wavevector, the first 6 carry 19, 38, 15, 1, 1 and 1%, and the other 66 together 25%.", "These are the 8 modes with the largest shares of the heat on this mesh of 225 wavevectors, each with its number of equivalent wavevectors, its frequency, speed and lifetime, and their joint share: branch 2 at q = (1/5, 0, 0), ×4, 24 cm⁻¹, 2.7 km/s, 17 ps, 16.2%; branch 1 at q = (1/5, 0, 1/9), ×8, 28 cm⁻¹, 2.4 km/s, 6.2 ps, 7.5%; branch 2 at q = (1/5, 0, 1/9), ×8, 30 cm⁻¹, 2.5 km/s, 4.7 ps, 6.2%; branch 3 at q = (0, 0, 1/9), ×2, 36 cm⁻¹, 4.8 km/s, 4.6 ps, 5.7%; branch 3 at q = (1/5, 0, 0), ×4, 39 cm⁻¹, 4.0 km/s, 2.6 ps, 5.5%; branch 2 at q = (1/5, 1/5, 1/9), ×8, 36 cm⁻¹, 2.4 km/s, 4.0 ps, 4.5%; branch 1 at q = (1/5, 0, 0), ×4, 20 cm⁻¹, 2.4 km/s, 2.6 ps, 1.9%; branch 3 at q = (1/5, 0, 1/9), ×8, 50 cm⁻¹, 3.2 km/s, 0.81 ps, 1.8%. The modes nearest Γ also stand for the longer waves that the mesh misses, so their shares, and those of the lowest frequencies, depend on the mesh. The four-phonon rates are sampled at random, so the lifetime and share of a mode that is scattered mostly that way can be far off.", "It would be 14% higher without four-phonon scattering, the same with one isotope of each element, and the same by relaxation times, which treat every collision as resisting the flow. Tunnelling between modes gives 59% of it, or 0.47 W/(m K), which is left out of the shares of the heat above. Our own correction for the longest sound waves, which phono3py's mesh samples poorly, gives 9% of the conductivity. In grains of 100 nm, whose walls scatter every phonon, it is 0.75 W/(m K), or 95% as much. That includes 0.47 W/(m K) of tunnelling, which was calculated again with the walls' scattering added to the modes' widths. Of the heat in those grains, tunnelling aside, half is carried below 39 cm⁻¹ and nine tenths below 305, and the lowest three branches carry 68%. With tunnelling, the conductivity within such a grain is 0.82 W/(m K) along a, 0.82 along b and 0.62 along c. Tunnelling isn't calculated again for the mean values without four-phonon scattering and with one isotope of each element, but is held at 0.47 W/(m K).", "By the fitted force constants, the lowest optical mode at Γ is 57 cm⁻¹, moving the atoms mostly perpendicular to c, with 90% of its kinetic energy on Eu; and the lowest mode of the waves that double the cell, at X, is 45 cm⁻¹, with 61% of its kinetic energy on Eu and 22% on O (13% on O3). A mode can be low because its atoms are heavy, so these shares needn't show which atom is held most loosely.", "At 600 K its phonons are strongly damped. Heat then also shifts their frequencies, which is left out, and can change the value by a third or more.", "A separate calculation of its harmonic spectrum, by frozen waves, found no imaginary mode at its own wavevectors.", "The remaining notes are on the crystal's structure and ground state.", "The lowest calculated mixture of competing phases rests on the fitted energy of Mn, with which that metal's compounds are usually off by 0.1 eV for each of its atoms, and seldom by over 0.3. Alloys and other metal-rich compounds of Mn are left out in r²SCAN+U, and one of them might lower the mixture.", "Going by its formulas, the lowest mixture of competing phases holds more trivalent Eu than the crystal does. r²SCAN binds that ion too weakly, and so puts the crystal too low against that mixture."]}, "run_times": {"this_property": ["Drawing of randomly displaced supercells: 3 s on 4 vCPUs (AMD EPYC).", "r²SCAN+U single point, 62 runs (spin-polarised): from 69 s (72 atoms, 18 k-points) to 6.5 min (120 atoms, 3×3×3 k-mesh) on 16 vCPUs (AMD EPYC), summing to 2.7 h.", "phono3py and FourPhonon, phonon Boltzmann transport with three-phonon scattering and randomly sampled four-phonon processes, after a fit of force constants to given forces (24 atoms, 225 three-phonon q-points): 2.8 min on 16 vCPUs (AMD EPYC).", "Together these used 45 vCPU-hours."]}}